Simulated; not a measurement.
{"formula": "Ta", "space_group": "Im-3m", "property": "a calculation that gave no result", "of": {"calculation": "a search for hops corrected by DFT", "settings": {"ion": "Ta", "by": "interstitial", "directions": 3}}, "method": {"name": "a search for hops corrected by DFT, for the crystal as relaxed in r²SCAN", "program": "UPET 0.3.1, and the DFT code"}, "notes": ["The remaining notes are on the crystal's structure and ground state.", "A real form can lie above another if it is made at high pressure or temperature. DFT can also misrank two forms, as r²SCAN puts rutile above anatase, and hcp Co above bcc."], "caution": "The crystal's structure or ground state is in some doubt; see the notes after the results.", "structure": {"cell": {"a": 3.305}, "sites": [["Ta", "2a", 0, 0, 0]], "relaxed_in": "r²SCAN", "starting_structure": "a measured one from the Crystallography Open Database"}, "ground_state": {"method": "r²SCAN", "program": "dft", "energy_above_hull_meV_per_atom": 9, "magnetic_order": "none"}, "notes_on_the_results": {"notes": ["No barrier is given for interstitial Ta in all three directions, since DFT didn't settle the saddle in 10 steps from the learned potential's structure. The search ran in the learned potential PET-MAD, in a supercell of 54 atoms that repeats every 9.9 Å, with the crystal's lattice held. The interstitial is neutral, since the crystal is a metal. As the potential relaxes it in this supercell, without DFT, the interstitial can rest in several forms. Form A is spread out, with 3 Ta atoms off their sites in place of 2, whose sites span 2.86 Å. Form B, which is 0.03 eV higher, is a pair of Ta atoms 2.42 Å apart that share one Ta site. In r²SCAN, form B is the lowest, and form A is as low. Energies are counted from the interstitial's lowest form, and the potential's values, in the same supercell, are in brackets. Those, and the lengths of the hops, come from structures that the potential relaxed and DFT didn't. The interstitial's hops calculated in r²SCAN are one from form A to form B, of 0.96 Å along ⟨111⟩, with its saddle at 0.30 eV (0.02); one from form B to form B, in which the interstitial only turns in place, 2 atoms moving by 1.44 and 1.40 Å, at 0.69 eV (0.19); one from form A to form B, in which 3 atoms move together, by 1.49, 1.26 and 0.96 Å, at 0.70 eV (0.19). DFT's steps broke off before they had settled the saddle at 0.30 eV, so that energy is only the last step's, and is no result. The potential's own energies, on structures that it relaxed and DFT didn't, give 0.19 eV in this supercell. Taken as they stand, DFT's give a path in all three directions at 0.69 eV. That figure comes from a run that broke down, so it is no result. In the supercell the potential has 0.02 eV for the saddle that limits its own easiest path, and on the same structures, with no atom moved, a second potential, PET-OMat, has 0.00 eV.", "The remaining notes are on the crystal's structure and ground state.", "The crystal lies 9 meV per atom above another structure of this formula, a measured one (COD 2105715) in space group P-42_1m."]}, "run_times": {"this_calculation": ["The learned potential PET-MAD, relaxations and nudged elastic bands for an interstitial's hops (55 atoms, at least 3 paths, minima and saddles relaxed again with 217 atoms): 4.1 min on 16 vCPUs (AMD EPYC).", "The learned potential PET-MAD, finite-difference Hessian to precondition DFT's steps, 5 runs (55 atoms): 33 to 57 s each on 4 vCPUs (AMD EPYC), summing to 3.8 min.", "r²SCAN single point, 26 runs (55 atoms, 54 k-points): 72 s to 4.0 min each on 16 vCPUs, summing to 58 min.", "Together these used 17 vCPU-hours."]}}